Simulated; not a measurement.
{"formula": "Tl2Hg3Te4", "space_group": "C2/c", "property": "relaxed structure and ground state", "method": {"name": "r²SCANh", "program": "dft", "in_general": "The crystal is relaxed with density functional theory in a plane-wave PAW code, using r²SCANh, a hybrid of r²SCAN with a tenth of exact exchange, with spin. DFT starts from a learned potential's guess (PET-MAD or PET-OMat) where that lies near the starting structure, and from the starting structure too where the guess goes far. A few collinear magnetic orders are tried wherever a moment survives, and the relaxation keeps the starting symmetry unless such an order lowers it. All this is at 0 K, for perfectly ordered crystals, without zero-point energy, spin–orbit coupling, a Hubbard U or long-range dispersion forces. Here r²SCAN relaxes each crystal first and searches its magnetic orders. r²SCANh then relaxes it again on a coarser k-mesh, and its energy is corrected to the usual mesh by the change that r²SCAN shows between the two. That leaves an error of about 2 meV per atom in an insulator, and up to 20 in a metal. Where both functionals give a crystal no moments and a gap of over 0.15 eV, and r²SCAN shows that the coarser mesh displaces its structure, that is corrected in the same way.", "caveats": ["Spin–orbit coupling, which is left out, may narrow this gap. In our tests on 202 insulators with thallium, pooled over methods from PBE and r²SCAN to hybrids and G₀W₀, it took 0.15 eV off the gap in the median, and up to 1.0."]}, "values": {"volume_Å3_per_atom": 34.08, "density_g_per_cm3": 8.24, "formation_energy_eV_per_atom": -0.292, "band_gap_eV": 1.65, "least_direct_gap_eV": 1.65, "magnetic_order": "none"}, "structure": {"cell": {"a": 13.052, "b": 7.381, "c": 14.283, "beta": 116.94}, "sites": [["Tl", "8f", 0.1685, 0.091, 0.0496], ["Hg", "4e", 0, 0.1376, 0.25], ["Hg", "8f", 0.0552, 0.3761, 0.6508], ["Te", "8f", 0.0998, 0.3607, 0.4325], ["Te", "8f", 0.1813, 0.0961, 0.7613]], "relaxed_in": "r²SCANh", "starting_structure": "a measured one from the Crystallography Open Database", "before_relaxation": {"space_group": "C2/c", "cell": {"a": 12.648, "b": 7.357, "c": 13.701, "beta": 117.48}, "sites": [["Tl", "8f", 0.1516, 0.0912, 0.0383], ["Hg", "4e", 0, 0.1381, 0.25], ["Hg", "8f", 0.0692, 0.3858, 0.6519], ["Te", "8f", 0.1053, 0.3702, 0.4337], ["Te", "8f", 0.185, 0.0987, 0.7702]]}}, "measured": ["Measured at an unlisted temperature: a = 12.648 Å, b = 7.357 Å, c = 13.701 Å and β = 117.48° (Johnsen et al., Chemistry of Materials, 2011; COD 4000819). The relaxed volume is 8.4% larger. In the measured cell, the relaxed fractional coordinates put every atom within 0.20 Å of its measured place."], "notes_on_the_results": {"notes": ["Relaxed Tl₂Hg₃Te₄: space group C2/c, 18 atoms in the primitive cell, 34.08 Å³ per atom, 8.24 g/cm³", "Neighbours: Tl has 4 Te at 3.26 to 3.65 Å [TlTe₄, all to one side, with angles of 66 to 156°; 2 more Te at 4.14 to 4.20 Å]. Hg1 has 4 Te (2 at 2.85 and 2 at 2.87 Å) [HgTe₄ tetrahedron, angles 106 to 115°]. Hg2 has 4 Te (2 at 2.66 to 2.67 and 2 at 3.42 to 3.48 Å, the nearest two 166° apart) [HgTe₄, with angles of 78 to 166°]. Te1 has 3 Hg (1 at 2.66, 1 at 2.85 and 1 at 3.42 Å, the nearest two 94° apart) and 2 Tl at 3.38 and 3.65 Å. Te2 has 3 Hg (1 at 2.67, 1 at 2.87 and 1 at 3.48 Å, the nearest two 99° apart) and 2 Tl at 3.26 and 3.42 Å. The shortest Tl–Hg distance is 3.68 Å, Hg–Hg 3.72 Å and Tl–Tl 3.84 Å.", "DFT ends in this structure both from the starting structure and from a learned potential's guess. Those two relaxations were in r²SCAN, from whose result r²SCANh went on.", "Formation energy: −0.292 eV per atom, from hcp Tl (space group P6_3/mmc), bcc Hg (space group Im-3m; r²SCANh puts this form 12 meV per atom lower than α-Hg) and trigonal Te (space group P3_121).", "Magnetism: no moments.", "r²SCAN had relaxed the crystal to 34.04 Å³ per atom.", "Band gap (r²SCANh): 1.65 eV, direct, at Γ. Spin–orbit coupling, which is left out, may narrow this gap. In our tests on 202 insulators with thallium, pooled over methods from PBE and r²SCAN to hybrids and G₀W₀, it took 0.15 eV off the gap in the median, and up to 1.0. On this structure r²SCAN's gap is 1.19 eV, and direct."]}, "run_times": {"this_calculation": ["r²SCAN single point, 3 runs (18 atoms, 15 k-points): from 9 s to 24 s (spin-polarised) on 4 vCPUs (AMD EPYC), summing to 55 s.", "r²SCAN single point (18 atoms, 120 k-points): 28 s on 16 vCPUs (Intel Xeon).", "r²SCAN relaxation, 4 runs (18 atoms): from 9 s (15 k-points, 6 steps) to 23 s (60 k-points, 2 steps) on 16 vCPUs, summing to 69 s.", "r²SCANh relaxation (18 atoms, 15 k-points, 7 steps): 2.0 min on 16 vCPUs (AMD EPYC).", "r²SCAN single point with band energies (18 atoms, 15 k-points, bands at 54 k-points): 31 s on 16 vCPUs (AMD EPYC).", "r²SCAN single point with band energies (18 atoms, 15 k-points, bands at 5 k-points): 12 s on 4 vCPUs (AMD EPYC).", "r²SCANh single point with band energies (18 atoms, 24 k-points, bands at 4 k-points): 40 s on 32 vCPUs (AMD EPYC).", "Together these used 93 vCPU-minutes."]}}